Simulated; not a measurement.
{"formula": "ScInTe3", "space_group": "Cmc2_1", "property": "infrared spectrum", "method": {"name": "r²SCAN+rVV10, from the harmonic vibrations at Γ and the Born charges, with the response to a field in r²SCAN", "program": "dft", "known_error": "In our tests of r²SCAN on 200 measured infrared and Raman lines of 41 crystals, half of the frequencies were within 1.6% and nine in ten within 7%, soft ones worst, but no intensity was compared with a measurement."}, "notes": ["By symmetry, the optical modes are 5A2, seen in Raman spectra alone; and 9A1 + 4B1 + 9B2, seen in both Raman and infrared spectra.", "Only a few kinds of bond are examined in naming a mode's motion, so it may also stretch others.", "The lines are at their harmonic, transverse frequencies. Stability away from Γ wasn't calculated. Intensities are areas, averaged over directions and for a mole of the formula as it's written. A relative one has the largest as 100, and is null where symmetry forbids the line. Brackets give the direction of the field that is absorbed. Only the main shares of the kinetic energy are given.", "The values leave out spin–orbit coupling.", "The remaining notes are on the crystal's structure and ground state.", "Without spin–orbit coupling, a narrow gap in r²SCAN+rVV10 of a compound of Sb, Te, Hg or Tl can be too wide as well as too narrow.", "With spin–orbit coupling a gap in r²SCAN+rVV10 is usually too narrow, so it needn't be nearer the real one than the gap without."], "caution": "Some of these results are doubtful; see the notes after them.", "structure": {"cell": {"a": 4.281, "b": 21.829, "c": 7.065}, "sites": [["Sc", "4a", 0, 0.1675, 0], ["In", "4a", 0, 0.3809, 0.0804], ["Te", "4a", 0, 0.0582, 0.7542], ["Te", "4a", 0, 0.2683, 0.2816], ["Te", "4a", 0, 0.3964, 0.695]], "relaxed_in": "r²SCAN+rVV10", "starting_structure": "a calculated one from the Alexandria database"}, "values": {"infrared_active_lines": 22, "strongest_line_cm-1": 175, "its_intensity_km_per_mol": 538, "total_intensity_km_per_mol": 1510, "highest_polar_longitudinal_frequency_cm-1": 241, "lines": [{"frequency_cm-1": 33, "symmetry": "A2", "relative_intensity": null, "raman_active": true, "kinetic_energy": "Te 55%, In 43%"}, {"frequency_cm-1": 37, "symmetry": "A1 (∥ c)", "relative_intensity": 0, "raman_active": true, "kinetic_energy": "Te 58%, In 42%"}, {"frequency_cm-1": 37, "symmetry": "B2 (∥ b)", "relative_intensity": 0, "raman_active": true, "kinetic_energy": "Te 67%, In 30%"}, {"frequency_cm-1": 47, "symmetry": "B1 (∥ a)", "relative_intensity": 0, "raman_active": true, "kinetic_energy": "Te 62%, In 31%"}, {"frequency_cm-1": 48, "symmetry": "A2", "relative_intensity": null, "raman_active": true, "kinetic_energy": "Te 77%"}, {"frequency_cm-1": 56, "symmetry": "B2 (∥ b)", "relative_intensity": 0, "raman_active": true, "kinetic_energy": "Te 63%, In 28%"}, {"frequency_cm-1": 61, "symmetry": "A1 (∥ c)", "relative_intensity": 0, "raman_active": true, "kinetic_energy": "Te 86%"}, {"frequency_cm-1": 78, "symmetry": "A1 (∥ c)", "relative_intensity": 0, "raman_active": true, "kinetic_energy": "Te 82%"}, {"frequency_cm-1": 81, "symmetry": "B2 (∥ b)", "relative_intensity": 0, "raman_active": true, "kinetic_energy": "Te 95%"}, {"frequency_cm-1": 86, "symmetry": "A2", "relative_intensity": null, "raman_active": true, "kinetic_energy": "Te 99%"}, {"frequency_cm-1": 86, "symmetry": "B1 (∥ a)", "relative_intensity": 0, "raman_active": true, "kinetic_energy": "Te 99%"}, {"frequency_cm-1": 101, "symmetry": "A1 (∥ c)", "relative_intensity": 0, "raman_active": true, "kinetic_energy": "Te 81%"}, {"frequency_cm-1": 119, "symmetry": "A1 (∥ c)", "relative_intensity": 7, "raman_active": true, "kinetic_energy": "Te 88%"}, {"frequency_cm-1": 122, "symmetry": "B2 (∥ b)", "relative_intensity": 0, "raman_active": true, "kinetic_energy": "Te 86%"}, {"frequency_cm-1": 127, "symmetry": "B2 (∥ b)", "relative_intensity": 0, "raman_active": true, "kinetic_energy": "Te 95%"}, {"frequency_cm-1": 154, "symmetry": "B2 (∥ b)", "relative_intensity": 0, "raman_active": true, "kinetic_energy": "Te 47%, In 45%", "motion": "stretches In–Te"}, {"frequency_cm-1": 154, "symmetry": "A1 (∥ c)", "relative_intensity": 13, "raman_active": true, "kinetic_energy": "Te 49%, In 40%", "motion": "stretches In–Te"}, {"frequency_cm-1": 154, "symmetry": "B1 (∥ a)", "relative_intensity": 21, "raman_active": true, "kinetic_energy": "Te 52%, In 48%", "motion": "stretches In–Te"}, {"frequency_cm-1": 155, "symmetry": "A2", "relative_intensity": null, "raman_active": true, "kinetic_energy": "Te 52%, In 48%", "motion": "stretches In–Te"}, {"frequency_cm-1": 173, "symmetry": "A2", "relative_intensity": null, "raman_active": true, "kinetic_energy": "Sc 83%, Te 17%", "motion": "stretches Sc–Te"}, {"frequency_cm-1": 175, "symmetry": "B1 (∥ a)", "relative_intensity": 100, "raman_active": true, "kinetic_energy": "Sc 84%, Te 16%", "motion": "stretches Sc–Te"}, {"frequency_cm-1": 177, "symmetry": "A1 (∥ c)", "relative_intensity": 84, "raman_active": true, "kinetic_energy": "Te 38%, Sc 36%, In 26%", "motion": "stretches Sc–Te and In–Te"}, {"frequency_cm-1": 184, "symmetry": "B2 (∥ b)", "relative_intensity": 1, "raman_active": true, "kinetic_energy": "Te 47%, In 41%", "motion": "stretches In–Te"}, {"frequency_cm-1": 197, "symmetry": "A1 (∥ c)", "relative_intensity": 3, "raman_active": true, "kinetic_energy": "In 36%, Te 32%, Sc 32%", "motion": "stretches Sc–Te and In–Te"}, {"frequency_cm-1": 213, "symmetry": "B2 (∥ b)", "relative_intensity": 16, "raman_active": true, "kinetic_energy": "Sc 73%, In 15%", "motion": "stretches Sc–Te"}, {"frequency_cm-1": 225, "symmetry": "B2 (∥ b)", "relative_intensity": 21, "raman_active": true, "kinetic_energy": "Sc 78%, Te 16%", "motion": "stretches Sc–Te"}, {"frequency_cm-1": 234, "symmetry": "A1 (∥ c)", "relative_intensity": 10, "raman_active": true, "kinetic_energy": "Sc 80%", "motion": "stretches Sc–Te"}]}, "ground_state": {"method": "r²SCAN+rVV10", "program": "dft", "energy_above_hull_meV_per_atom": 18, "magnetic_order": "none"}, "notes_on_the_results": {"notes": ["The second strongest line, at 177 cm⁻¹, is 84% as strong as the strongest, so a small error could make them change places.", "The Born charges, as means over directions and each element's atoms, are 3.75 for Sc, 2.56 for In and −2.10 for Te. A line's dipole needn't follow from the mean Born charges, since their principal values run from 2.45 to 4.58 for Sc, from 1.60 to 3.34 for In and from −3.08 to −0.81 for Te."]}, "run_times": {"this_property": ["r²SCAN+rVV10 finite-difference Γ-point phonons with their ground state (10 atoms, 60 k-points): 2.7 min on 16 vCPUs (Intel Xeon).", "r²SCAN DFPT permittivity and Born charges with their ground state (10 atoms, 60 k-points, 630-point k-mesh for the density and further k-points of its own for the field's response): 88 s on 16 vCPUs (AMD EPYC).", "Together these used 66 vCPU-minutes."]}}